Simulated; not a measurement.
{"formula": "ZnTiTeO6", "space_group": "P-31c", "property": "Seebeck coefficient against doping and temperature", "of": {"carriers": "electrons"}, "method": {"name": "Boltzmann equation at a constant relaxation time, on r²SCAN's bands with spin–orbit coupling", "program": "The DFT code and BoltzTraP2 26.3.1", "known_error": "In our only tests with gaps over 1 eV in r²SCAN, on three oxides and TiCoSb, whose gaps reach 2.2 eV, it fell short of all 14 measured coefficients, typically by a third. Our checks add no k-points between the lines that a note describes, so a value can occasionally be off by several times what they show, above all where many bands cross near an edge, as in a supercell."}, "notes": ["Each mass is that of one parabolic band with as many electrons and the same conductivity or Seebeck coefficient.", "While one sign of carrier conducts, the coefficient depends on how the relaxation time changes with energy, and not on its length. The second set of values has scattering in proportion to the density of states, which in doped crystals missed measurements by more, nearly always falling short, and sometimes had the wrong sign.", "The highest power factor is sought among the dopings of 10¹⁷ to 10²¹ per cm³ that give the coefficient the carriers' own sign, and leave the Fermi level within 0.5 eV of the gap.", "Doping only moves the Fermi level in the static crystal's bands, which is crude at 10²¹ per cm³. Phonon drag and polarons are left out, and whether the crystal can be so doped or so heated isn't calculated.", "The remaining notes are on the crystal's structure and ground state.", "The gap in r²SCAN is typically 20 to 30% too narrow, by our tests."], "caution": "Some of these results are doubtful; see the notes after them.", "values": {"net_doping_per_cm3": [1e+18, 1e+19, 1e+20, 1e+21], "seebeck_coefficient_microvolt_per_K": {"300 K": [-539, -344, -169, -48], "600 K": [-650, -452, -261, -102], "900 K": [-715, -517, -322, -144]}, "seebeck_coefficient_with_scattering_by_density_of_states_microvolt_per_K": {"300 K": [-472, -276, -102, -22], "600 K": [-575, -377, -189, -42], "900 K": [-644, -446, -251, -76]}, "seebeck_coefficient_by_axis_microvolt_per_K": {"a": {"300 K": [-542, -346, -172, -48], "600 K": [-653, -455, -264, -103], "900 K": [-717, -519, -324, -145]}, "c": {"300 K": [-508, -311, -127, null], "600 K": [-594, -397, -204, null], "900 K": [-669, -471, -277, null]}}, "conductivity_over_relaxation_time_1e18_per_ohm_m_s": {"300 K": [0.026, 0.26, 2.5, 19], "600 K": [0.021, 0.21, 2.0, 15], "900 K": [0.015, 0.15, 1.4, 11]}, "conductivity_over_relaxation_time_by_axis_1e18_per_ohm_m_s": {"a": {"300 K": [0.036, 0.36, 3.4, 28], "600 K": [0.03, 0.3, 2.9, 22], "900 K": [0.021, 0.21, 2.1, 16]}, "c": {"300 K": [0.0058, 0.057, 0.48, null], "600 K": [0.0033, 0.033, 0.29, null], "900 K": [0.0018, 0.018, 0.17, null]}}, "fermi_level_above_the_conduction_band_bottom_eV": {"300 K": [-0.1, -0.03, 0.04, 0.2], "600 K": [-0.26, -0.14, -0.01, 0.16], "900 K": [-0.46, -0.28, -0.1, 0.11]}, "conductivity_mass_in_electron_masses": {"300 K": [1.1, 1.1, 1.1, 1.5], "600 K": [1.3, 1.3, 1.4, 1.8], "900 K": [1.9, 1.9, 2.0, 2.6]}, "seebeck_mass_in_electron_masses": {"300 K": [1.4, 1.4, 1.6, 1.6], "600 K": [1.7, 1.7, 1.7, 1.8], "900 K": [1.9, 1.9, 1.9, 1.9]}, "highest_power_factor_over_relaxation_time_1e10_W_per_m_K2_s": {"300 K": 8.1, "600 K": 19, "900 K": 24}, "doping_at_that_power_factor_per_cm3": {"300 K": 3e+20, "600 K": 4e+20, "900 K": 6e+20}, "seebeck_coefficient_at_that_power_factor_microvolt_per_K": {"300 K": -111, "600 K": -156, "900 K": -177}, "gap_of_these_bands_eV": 2.88}, "structure": {"cell": {"a": 5.08, "c": 8.959}, "sites": [["Zn", "2b", 0, 0, 0], ["Ti", "2c", "1/3", "2/3", 0.25], ["Te", "2d", "2/3", "1/3", 0.25], ["O", "12i", 0.0056, 0.3578, 0.6334]], "relaxed_in": "r²SCAN", "starting_structure": "a calculated one from the Alexandria database"}, "ground_state": {"method": "r²SCAN", "program": "dft", "energy_above_hull_meV_per_atom": 44, "magnetic_order": "none"}, "notes_on_the_results": {"notes": ["The bands have a gap of 2.88 eV, against a gap of 2.88 eV without spin–orbit coupling.", "Within 0.3 eV of their bottom, the conduction bands have minima at Γ (one valley), at A (one valley, 0.09 eV higher) and at Γ (one valley, 0.09 eV higher). Valleys with a barrier of under 15 meV between them count as one. Where two bands cross, the interpolation can make the crossing look like a valley.", "The sums count the calculated bands' states within 1.2 eV of the band edges, with BoltzTraP2's limit on the Fermi function's argument (fd._FD_XMAX) set to 60. For the second set, our script finds the mean squared velocity at each energy in bins of 0.005 meV, on up to eight randomly shifted k-meshes.", "BoltzTraP2 interpolated the bands from 328 k-points that symmetry leaves distinct, and misses further points near the edges by about 2 meV. The crystal's lattice planes lie up to 9.0 Å apart, so each k-point near a band edge was put on a line of 20 across the zone, at right angles to those planes. As a check, the sums were repeated with lines of half as many, and with a Fourier series that is smoother from one line to the next, each time with other random shifts. That changes the given tables of Seebeck coefficients and conductivities by 5% or less, with a coefficient's size taken as at least 86 μV/K and at most 500. Any that it changes by over 5%, or doesn't give, is null, as is an axis's coefficient wherever its conductivity is. So is any mass or power factor that rests on one, or itself changes by over 10%, or whose best doping isn't settled.", "The values without an axis are for grains of all orientations side by side. It can conduct under 5% as well along c as it does at best, so the coefficient there is of little use."]}, "run_times": {"this_property": ["r²SCAN+SOC single point with band energies, 2 runs (18 atoms, 48 k-points): 28 s (bands at 40 k-points) and 32 s (bands at 88 k-points) on 16 vCPUs (Intel Xeon).", "r²SCAN+SOC single point with band energies (18 atoms, 48 k-points, bands at 246 k-points): 53 s on 16 vCPUs (Intel Xeon).", "BoltzTraP2, band interpolation and Boltzmann transport, 3 runs (18 atoms, 18 bands): from 34 s (168 irreducible k-points) to 51 s (328 irreducible k-points) on 4 vCPUs (AMD EPYC), summing to 2.1 min.", "BoltzTraP2, band interpolation and search for valleys (18 atoms, 18 bands, 88 irreducible k-points): 3 s on 4 vCPUs (AMD EPYC).", "Together these used 39 vCPU-minutes."]}}